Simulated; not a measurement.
{"property": "capture of carriers at a defect's level", "host": "4H-SiC", "formula": "SiC", "space_group": "P6_3mc", "defect": "Ge on a site of Si next to S on a site of C", "symbol": "Ge_Si–S_C", "level": "(+1/0)", "lies_on": "the hexagonal site of C and the hexagonal site of Si", "series": ["Capture at the levels of Ge_Si–S_C in 4H-SiC", "Capture at the (+1/0) level of Ge_Si in 4H-SiC, alone and with a neighbouring defect", "Capture at the (+1/0) level of S_C in 4H-SiC, alone and with a neighbouring defect"], "method": "Every value is calculated by DFT, and not measured, in our plane-wave PAW DFT code. Each is under its method's name: the screened hybrid HSE06; DD-r²SCAN, which is r²SCAN with a share of 1/ε∞ = 0.151 of unscreened exact exchange; the middle-range hybrid HISS; or plain r²SCAN, whose gap is too narrow. The cell has 160 sites, on r²SCAN's lattice, with a shifted 2×2×2 k-mesh and smooth cutoffs centred on 390 eV (HSE06, DD-r²SCAN, HISS and r²SCAN). Each charge's start came from a search of many sites, shapes and spins in r²SCAN and HSE06, on an earlier build. HSE06 relaxed those starts. To find two states that a downhill path joins, one charge's structure is then given the other charge and relaxed. Each method relaxed both states at those spins, and followed each along the line through the minima, with closed shells kept unpolarised. Lower electronic states were searched for at both minima's structures, and not at the other points. The points take a looser SCF tolerance than the default, which moved a test's energy by under 0.2 meV. Where the carrier leaves its orbital on the defect, the difference of the two curves is extended as a straight line. Levels have Kumagai and Oba's correction (Phys. Rev. B 89, 195205), and count from that method's own band edges. The ions beyond the cell are added, as a second vibration that a point charge displaces, to the relaxation energies, Huang–Rhys factors, light, barriers and cross-sections. Cross-sections follow Alkauskas, Yan and Van de Walle (Phys. Rev. B 90, 075202), on each method's anharmonic curves. All take HSE06's electron–phonon coupling with the bands within 26 meV of the edge, uncorrected for the cell's charge, and a point charge's Sommerfeld factor at HSE06's harmonic mean mass. That analysis is by our own code. There is no spin–orbit coupling, dispersion term, vibrational entropy or narrowing of the gap by vibrations.", "lab_check": {"result": "This kind missed most of the marks that were set before it was compared with measurements. Only its levels passed. The figures are HSE06's, mostly for Si, Ge and GaN, and no gate oxide or silicon nitride was checked.", "levels": "Passed in HSE06 and DD-r²SCAN, and missed in the other two. 55 of 57 were found, and missed by 0.13 eV on average (10% of the gap), and by up to 0.67. DD-r²SCAN's missed by 0.13, HISS's by 0.18 and r²SCAN's by 0.28. Differences within a host missed by 0.14 eV, which is 90% of their mean size, though those over 0.2 eV had the right sign in 93% of pairs. The only three in oxides (Ga₂O₃ and ZnO) were all about 0.4 eV too shallow (34 to 71% of their depth). HSE06's gaps of GaN and AlN are 8% too narrow, and the other hybrids' 5 to 16% too wide. Oxides' gaps may be further off.", "relaxation_energies": "Missed. 20 were too large by 0.17 eV on average (53% of the measured mean), as an offset and not a factor, and the other hybrids' were larger still. In GaN about 0.07 eV of that comes from how the measured ones are defined. Changes within a host were good to 28%, and those over 0.1 eV had the right sign in 96% of pairs. Ten phonon energies were 37% too low, largely as they leave out the ions beyond the cell.", "light": "Missed. All 16 energies were too low, by 0.45 eV on average (17%; DD-r²SCAN's missed by 12% and HISS's by 11%) and by up to 1.3 in ZnO, though changes over 0.2 eV within a host all had the right sign. Ten widths in GaN were within 11% on average, but their order was unreliable.", "cross_sections": "Missed badly. 30 of 44 got a value. The 16 that release under three times their relaxation energy were off by a median factor of 10, and by up to 10⁵. The other 14 were off by a median factor of about 6,000, and by up to 10¹⁰ or more, nearly all too low, as were all 7 at attractive centres.", "barriers": "Missed. The cross-sections' own had a value for only 11, which missed by 0.02 eV on average, or as much as their size. Of the 16 classical barriers on the curves, 8 were under 0.1 eV, and the rest were 0.12 to 2.3 eV. So a high barrier or a small cross-section here doesn't show that the real capture is slow."}, "known_error": "A random sample, of 69 levels of 25 defects, was repeated in HSE06 in a cell about twice as large, at one k-point. In gaps over 2 eV the levels moved by 0.3% of the gap on average, the relaxation energies by 1.5% of their mean and the barriers by 5% of theirs. In narrower gaps those were 1.3%, 7% and 27%, the last mostly in a few cases. Cross-sections typically moved under twofold, but at worst by over 10⁵ (in Ge). By the later, fuller set of those repeats, about one in nine distances between the minima, and one in seven Huang–Rhys factors, moved by 10% or more. Searching 26 crossings in all coordinates changed their barriers by about 20% of their mean, and lowered 5 by over 0.1 eV. In a small cell, VASP's HSE06 repeated 172 sums of the two relaxation energies to 0.3% of their mean in the wider gaps, and to 0.5% in the narrower. In one more it ended in another electronic state, and was 55% higher. A barrier that rests on an extended curve is rough. Searching 61 defects again, with three times the random moves, found a lower state at 7 of their 183 stable charges (4%).", "definitions": "Q is the mass-weighted distance along the straight line from the higher charge's minimum (x = 0) to the lower's (x = 1). A charge's relaxation energy is its energy at the other's structure above its own minimum. Its phonon energy is from the cell's curvature along Q about that minimum, and its Huang–Rhys factor counts the phonons in its relaxation. A barrier on the curves is the least classical energy at which the two states meet, with the carrier at its band's edge. Tunnelling or a crossing off the line can make a real activation energy far lower, and a repulsive centre's field adds to it. Marcus's is (released − λ)²/4λ, for the mean relaxation energy λ, where the two are within twofold. A capture is inverted if it releases more than the final charge's relaxation energy. Light's energies are vertical ones, between the level and that band's edge. They're given where they lie in the gap and both charges keep the carrier on the defect, and don't show that it glows. A width is at half height, for a Gaussian. It takes one vibration along the line for all those in the cell, and so is narrower than they would give wherever soft and stiff ones both take part. A cross-section is for direct capture by many phonons alone, into one final structure, and is the coefficient over √(3kT/m), with the density-of-states mass. It leaves out capture through excited or hydrogen-like states, other vibrations, Auger capture and light, so a real one can be far larger. The carrier is taken to be in its band, though many oxides trap holes by themselves. A host's atom between the sites, with an empty site beside it, has sometimes just swung aside by about 1 Å, with its bonds whole. A small v is a vacancy.", "band_gap_eV": {"HSE06": 3.14, "DD-r²SCAN": 3.5, "HISS": 3.68, "r²SCAN": 2.61}, "level_above_valence_band_eV": {"HSE06": 2.77, "DD-r²SCAN": 2.95, "HISS": 3.18, "r²SCAN": 2.36}, "distance_between_the_minima_u½Å": {"HSE06": 1.22, "DD-r²SCAN": 1.16, "HISS": 1.21, "r²SCAN": 1.15}, "longest_move_of_an_atom_Å": {"HSE06": 0.18, "DD-r²SCAN": 0.17, "HISS": 0.17, "r²SCAN": 0.17}, "part_of_each_relaxation_energy_from_ions_beyond_the_cell_eV": 0.09, "states": [{"charge": 1, "net_spin_μB": 1, "structure_in_HSE06": "One Ge lies on a 4-fold site of Si, with 3 C at 1.91 Å and 1 S at 2.24 Å. One S lies on a 4-fold site of C, with 3 Si at 2.16 to 2.31 Å and 1 Ge at 2.24 Å. Those two atoms are 2.24 Å apart.", "relaxation_energy_eV": {"HSE06": 0.56, "DD-r²SCAN": 0.61, "HISS": 0.68, "r²SCAN": 0.5}, "phonon_energy_meV": {"HSE06": 45, "DD-r²SCAN": 53, "HISS": 54, "r²SCAN": 46}, "Huang_Rhys_factor": {"HSE06": 11.0, "DD-r²SCAN": 11.0, "HISS": 12.0, "r²SCAN": 9.8}}, {"charge": 0, "net_spin_μB": 0, "structure_in_HSE06": "One Ge lies on a 4-fold site of Si, with 3 C at 1.91 to 1.92 Å and 1 S at 2.23 Å. One S lies on a 4-fold site of C, with 3 Si at 2.15 to 2.47 Å and 1 Ge at 2.23 Å. Those two atoms are 2.23 Å apart. Of the host's other atoms, these have drawn together: Si–Si from 3.08 to 2.50 Å, Si–Si from 3.08 to 2.50 Å and Si–Si from 3.08 to 2.52 Å.", "relaxation_energy_eV": {"HSE06": 0.34, "DD-r²SCAN": 0.4, "HISS": 0.45, "r²SCAN": 0.29}, "phonon_energy_meV": {"HSE06": 49, "DD-r²SCAN": 53, "HISS": 57, "r²SCAN": 45}, "Huang_Rhys_factor": {"HSE06": 5.9, "DD-r²SCAN": 6.6, "HISS": 7.2, "r²SCAN": 5.2}}], "electron_capture": {"reaction": "Ge_Si–S_C(+1) + e⁻ → Ge_Si–S_C(0)", "centre": "attractive", "energy_released_eV": {"HSE06": 0.37, "DD-r²SCAN": 0.55, "HISS": 0.5, "r²SCAN": 0.25}, "barrier_rests_on_an_extended_curve_in": "HSE06, DD-r²SCAN and HISS", "barrier_on_the_curves_eV": {"HSE06": 0.0, "DD-r²SCAN": 0.03, "HISS": 0.0, "r²SCAN": 0.0}, "Marcus's_barrier_eV": {"HSE06": 0.0, "DD-r²SCAN": 0.0, "HISS": 0.0, "r²SCAN": 0.01}, "emitted_light_eV": {"DD-r²SCAN": 0.15}, "absorbed_light_that_frees_the_carrier_eV": {"HSE06": 0.93, "DD-r²SCAN": 1.16, "HISS": 1.18, "r²SCAN": 0.75}, "doubts_on_the_cross_section": "A value over 1.2e-13 cm² passes what s-wave scattering allows at 300 K, so it only shows that the capture is very fast.", "direct_multiphonon_cross_section_at_300_K_cm²": {"HSE06": 3.3e-13, "DD-r²SCAN": 1.8e-13, "HISS": 2.8e-13, "r²SCAN": 3.1e-13}, "its_range_among_the_hybrids_in_decades": 0.3, "in_HSE06": {"coupling_eV_per_u½Å": 0.096, "coupling_taken_at": "Ge_Si–S_C(0)", "Sommerfeld_factor_at_300_K": 9.5, "coefficient_at_300_K_cm³_per_s": 6.6e-06, "cross_section_cm²": {"150 K": 6.6e-13, "450 K": 2.2e-13}, "its_activation_energy_near_300_K_eV": -0.03}}, "hole_capture": {"reaction": "Ge_Si–S_C(0) + h⁺ → Ge_Si–S_C(+1)", "centre": "neutral", "energy_released_eV": {"HSE06": 2.77, "DD-r²SCAN": 2.95, "HISS": 3.18, "r²SCAN": 2.36}, "barrier_on_the_curves_eV": {"HISS": "over 2.5"}, "Marcus's_barrier_eV": {"HSE06": "over 2.5", "DD-r²SCAN": "over 2.5", "HISS": "over 2.5", "r²SCAN": 2.42}, "emitted_light_eV": {"HSE06": 2.21, "DD-r²SCAN": 2.34, "HISS": 2.5, "r²SCAN": 1.85}, "its_width_at_0_K_eV": {"HSE06": 0.48, "DD-r²SCAN": 0.51, "HISS": 0.53, "r²SCAN": 0.46}, "absorbed_light_that_frees_the_carrier_eV": {"HSE06": 3.11, "DD-r²SCAN": 3.35, "HISS": 3.64}, "doubts_on_the_cross_section": "In HSE06 the capture releases over three times its relaxation energy, where one vibration gives far too little, and other routes usually take over.", "direct_multiphonon_cross_section_at_300_K_cm²": {"HSE06": "under 1e-24", "DD-r²SCAN": "under 1e-24", "HISS": "under 1e-24", "r²SCAN": "under 1e-24"}, "in_HSE06": {"coupling_eV_per_u½Å": 0.0059, "coupling_taken_at": "Ge_Si–S_C(+1)", "Sommerfeld_factor_at_300_K": 1.0}}, "agreement_between_methods": {"the_level_lies": {"in the gap's upper half": "HSE06, DD-r²SCAN, HISS and r²SCAN"}, "the_lower_barrier_on_the_curves_is": {"the electron's": "HSE06, DD-r²SCAN, HISS and r²SCAN"}, "the_electron's_capture_is": {"inverted": "HSE06, DD-r²SCAN and HISS", "not inverted": "r²SCAN"}, "the_hole's_capture_is": {"inverted": "HSE06, DD-r²SCAN, HISS and r²SCAN"}, "range_of_λ_among_the_hybrids_as_percent_of_its_mean": 23}, "atoms_in_HSE06": {"orbital_that_takes_the_carrier": "By Löwdin's projections at x = 0.5 and one k-point, which can make like atoms differ, it has 26% on Si3 (mostly p), and 21% on the half of the atoms that is furthest from the defect.", "bonds_and_near_distances_that_change_most_Å_from_+1_to_0": ["Si4–Si3 2.692 → 2.499", "Si3–Si5 2.687 → 2.501", "Si3–Si6 2.697 → 2.517", "Si3–S1 2.312 → 2.472", "Si4–C4 1.903 → 1.950", "Si5–C5 1.891 → 1.934"], "columns": "atom | place at x = 0, in Å from the defect's middle | move to x = 1, in Å | moments at x = 0 and 1, in μB | Bader charges likewise", "nearest_atoms": ["Ge1 | 0.00 -0.03 -1.12 | 0.00 0.00 0.03 | 0.00 0.00 | 1.58 1.57", "S1 | 0.00 0.03 1.12 | 0.00 0.02 0.01 | 0.03 0.00 | -1.43 -1.39", "C1 | 0.00 1.84 -1.54 | 0.00 -0.01 0.00 | 0.00 0.00 | -2.51 -2.51", "C2 | 1.62 -0.96 -1.53 | 0.00 0.00 0.00 | 0.00 0.00 | -2.51 -2.52", "C3 | -1.62 -0.96 -1.53 | 0.00 0.00 0.00 | 0.00 0.00 | -2.51 -2.52", "Si1 | 1.76 -1.05 1.76 | -0.02 0.00 -0.01 | 0.01 0.00 | 2.85 2.85", "Si2 | -1.76 -1.05 1.76 | 0.02 0.00 -0.01 | 0.01 0.00 | 2.85 2.85", "Si3 | 0.00 2.22 1.84 | 0.00 0.17 0.06 | 0.21 0.00 | 2.55 2.03", "Si4 | 0.00 3.55 4.18 | 0.00 0.00 -0.07 | 0.07 0.00 | 2.83 2.80", "Si5 | -1.52 4.43 1.68 | 0.05 -0.03 0.02 | 0.06 0.00 | 2.84 2.81", "Si6 | 1.53 4.44 1.68 | -0.04 -0.02 0.02 | 0.06 0.00 | 2.85 2.82", "C4 | 0.00 3.53 6.09 | 0.00 0.00 -0.02 | 0.01 0.00 | -2.85 -2.85", "C5 | -3.08 5.30 1.04 | 0.01 -0.01 0.01 | 0.01 0.00 | -2.86 -2.85"]}, "curves_in_HSE06": {"columns": "x | Q in u½Å | the cell's energy in eV above its own minimum, of Ge_Si–S_C(+1) | of Ge_Si–S_C(0). Brackets mark a point that the curve leaves out, as one charge's electrons are changing their state there or before it, and a dash one that wasn't obtained.", "points": ["-2.66 | -3.25 | 2.621 | –", "-2.19 | -2.67 | 1.471 | –", "-1.74 | -2.13 | 0.752 | (1.097)", "-0.58 | -0.71 | 0.085 | (0.431)", "0.00 | 0.00 | 0.000 | 0.251", "0.25 | 0.30 | 0.024 | 0.164", "0.50 | 0.61 | 0.105 | 0.084", "0.75 | 0.91 | 0.252 | 0.024", "1.00 | 1.22 | 0.472 | 0.000", "1.63 | 1.99 | 1.387 | 0.210", "2.03 | 2.48 | 2.278 | 0.634", "2.47 | 3.01 | 3.547 | 1.427", "2.90 | 3.54 | 5.162 | 2.626"]}, "host_crystal": {"primitive_cell_Å": ["3.0779 0.0000 0.0000", "-1.5390 2.6655 0.0000", "0.0000 0.0000 10.0772"], "supercell_matrix": [[0, 4, 0], [2, -1, -1], [-5, -2, 0]], "nearest_image_Å": 12.3, "means_over_directions_in_r²SCAN": {"optical_permittivity": 6.64, "static_permittivity": 10.0, "mean_longitudinal_optical_phonon_meV": 121}, "masses_of_one_band_and_valley_in_HSE06": {"electron": {"density_of_states": 0.35, "harmonic_mean": 0.34}, "hole": {"density_of_states": 1.6, "harmonic_mean": 0.68}}}, "notes_on_the_results": {"notes_with_values_in_HSE06_unless_they_name_another_method": ["In the search for starts this pair at +1 and 0 lay above its separated parts at every Fermi level, so there it isn't bound, and would last only while they can't move."]}, "run_times": ["HSE06 relaxation and search for lower electronic states in our DFT code, 3 runs (160 atoms): 23 to 78 s each on one H100.", "HSE06 in our DFT code: both charges' relaxations, the points of both curves, and the searches for lower electronic states (160 atoms): 168 s on one H100.", "HSE06 relaxation of the perfect supercell, and band edges in the primitive cell, in our DFT code (160 atoms): 12 s on one H200.", "HSE06 electron–phonon couplings with the band edges in our DFT code (160 atoms): 108 s on one H100.", "DD-r²SCAN in our DFT code: both charges' relaxations, the points of both curves, and the searches for lower electronic states (160 atoms): 210 s on one H100.", "DD-r²SCAN relaxation of the perfect supercell, and band edges in the primitive cell, in our DFT code (160 atoms): 15 s on one H100.", "HISS in our DFT code: both charges' relaxations, the points of both curves, and the searches for lower electronic states (160 atoms): 246 s on one H100.", "HISS relaxation of the perfect supercell, and band edges in the primitive cell, in our DFT code (160 atoms): 33 s on one H200.", "r²SCAN in our DFT code: both charges' relaxations, the points of both curves, and the searches for lower electronic states (160 atoms): 987 s on 32 vCPUs (AMD EPYC 9755).", "r²SCAN relaxation of the perfect supercell, and band edges in the primitive cell, in our DFT code (160 atoms): 17 s on 32 vCPUs (AMD EPYC)."]}